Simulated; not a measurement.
{"formula": "Sr2Pd3ZnSn4", "space_group": "P-4m2", "property": "Mössbauer parameters", "of": {"nucleus": "119Sn"}, "method": {"name": "r²SCAN", "program": "dft", "known_error": "In our tests its isomer shifts missed 27 measured ones by 0.12 mm/s on average, and its splittings were typically a quarter off, and too large for tin(II)."}, "notes": ["The parameters are for atoms at rest. Velocities are for the γ ray of 23.87 keV. The splitting has the sign of eQVzz, for the excited level's tabulated quadrupole moment Q of −132 mb (Stone, IAEA, INDC(NDS)-0833, 2021). A site's number counts its element's sites in the structure's order.", "The isomer shift is against CaSnO₃ or SnO₂, from the density at the nucleus by a straight line that is fitted to the measured shifts of 27 sites. How well it ranks similar crystals hasn't been tested.", "Spin–orbit coupling is left out, which can move the gradients at and beside Sn. In our tests it moved some heavy elements' by next to nothing, and Bi's in Bi₂Se₃ by over half."], "values": {"sites": {"Sn1": {"isomer_shift_mm_per_s": 1.86, "quadrupole_splitting_mm_per_s": 0.96, "Vzz_1e21_V_per_m2": -11.6, "asymmetry": 0, "Vzz_axis": "along c"}, "Sn2": {"isomer_shift_mm_per_s": 1.86, "quadrupole_splitting_mm_per_s": 0.96, "Vzz_1e21_V_per_m2": -11.6, "asymmetry": 0, "Vzz_axis": "along c"}, "Sn3": {"isomer_shift_mm_per_s": 1.87, "quadrupole_splitting_mm_per_s": -0.14, "Vzz_1e21_V_per_m2": 1.6, "asymmetry": 0.45, "Vzz_axis": "along c (towards a neighbouring Pd)"}}, "mean_isomer_shift_mm_per_s": 1.87}, "structure": {"cell": {"a": 4.597, "c": 11.056}, "sites": [["Sr", "2g", 0, 0.5, 0.2452], ["Pd", "1a", 0, 0, 0], ["Pd", "2g", 0, 0.5, 0.6288], ["Zn", "1b", 0.5, 0.5, 0], ["Sn", "1c", 0.5, 0.5, 0.5], ["Sn", "1d", 0, 0, 0.5], ["Sn", "2g", 0, 0.5, 0.87]], "relaxed_in": "r²SCAN", "starting_structure": "a calculated one from the Alexandria database"}, "ground_state": {"method": "r²SCAN", "program": "dft", "energy_above_hull_meV_per_atom": 29, "magnetic_order": "none"}, "notes_on_the_results": {"notes": ["At Sn3, a coarser mesh of k-points changes the quadrupole splitting by 0.01 mm/s.", "By Löwdin's projections, Sn1's valence shell holds 1.37 s and 2.71 p electrons, of which the p orbital along the axis of Vzz holds 1.04 electrons, and the two across it 0.84 each on average; Sn2's valence shell holds 1.37 s and 2.72 p electrons, of which the p orbital along the axis of Vzz holds 1.04 electrons, and the two across it 0.84 each on average; Sn3's valence shell holds 1.43 s and 3.13 p electrons, of which the p orbital along the axis of Vzz holds 1.00 electrons, and the two across it 1.07 each on average. These counts move charge from anions to cations, so they compare only between sites with like neighbours, and to about 0.03 electron. In our tests an imbalance of under 0.2 electron followed the gradient poorly. In a few test crystals an s electron was worth about +3.6 mm/s of shift, and a p electron −0.4."]}, "run_times": {"this_property": ["r²SCAN single point with electric field gradients (10 atoms, 1,620 k-points): 33 s on 16 vCPUs (AMD EPYC).", "r²SCAN single point with electric field gradients (10 atoms, 784 k-points): 62 s on 4 vCPUs (AMD EPYC).", "r²SCAN single point (10 atoms, 384 k-points): 28 s on 4 vCPUs (AMD EPYC).", "Together these used 15 vCPU-minutes."]}}